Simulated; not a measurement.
{"material": "LaIr₂ on Ga₂AsP(110)", "family": "metallic compounds on III–V and II–VI semiconductors", "design": {"semiconductor": "Ga2AsP", "face": "(110)", "contact": "LaIr2"}, "name": "LaIr₂ on Ga₂AsP(110)", "semiconductor": "Ga2AsP", "semiconductor_face": "(110)", "contact": "LaIr2", "contact_structure": "relaxed from COD 2310884", "contact_space_group": "Fd-3m", "spin": "none, so any magnetic order is left out", "terminating_element": null, "segregated_element": null, "method": "Periodic cells of alternating semiconductor and contact, each with two interfaces and its own orientation of the contact, which takes the strain. The learned potential PET-MAD chose each cell's endings and arrangement. Our DFT code then relaxed all but the semiconductor's middle in r²SCAN (PAW, 480 eV). A barrier joins r²SCAN's Fermi level to the bulk's HSE06 band edges through the electrostatic potential in that middle, with spin–orbit coupling in the valence edge. It and the interface energy are means of the cell's two interfaces. The interface energy is against the bulk semiconductor and the strained contact, whose strain energy is the learned potential's, at the chemical potentials given, which are in the middle of any range that is left free, and against the pure element for any added atoms. That with no reservoir has each cell at the potentials that favour it least, of those that the two crystals allow with the difference between the two mixed elements held as given. A relaxation has settled once its forces are under 0.12 eV/Å and the next step promises under 0.03 eV, or once they are under 0.35 eV/Å and two steps have gained under 0.03 eV.", "check_against_measurements": {"summary": "This method failed its comparison with measurements on such contacts. Against 47 published barriers of cleanly laid contacts on III–V crystals, nearly all pure metals and two on an antimony-covered face, it was 0.30 eV off (root mean square), and 0.19 eV too low on average. The difference between two contacts on one crystal was 0.22 eV off, which is worse than the 0.17 eV of predicting none, though the difference between two semiconductors under one metal did beat that. These compounds, the ordered alloys and interface energies are unchecked. So these values are this method's, and aren't known to be a real contact's.", "properties": {}}, "notes": ["arsenic's chemical potential is against its layers as r²SCAN relaxed them, which lie much further apart than in grey arsenic", "every interface is clean and at 0 K; the search lets the outer 3 to 4 Å of each crystal mix, which for a reactive metal can take up most or all of the contact, as that may be only 11 Å thick", "the search is short and can miss the lowest arrangement, and the barriers have no image lowering or band bending", "the k-mesh is shifted to leave out the zone's centre, so states at a band's very edge aren't sampled; a negative barrier means that the Fermi level lies in the band, and its size is rough", "VASP supplied the band edges' small steps from the k-mesh to the true extrema, and the spin–orbit shift", "the two mixed elements' chemical potentials differ as the energies of formation of GaAs and GaP do, or as nearly as the contact allows", "Ga₂AsP is an ordered crystal, which stands for the alloy with equal parts"], "caution": "Some of these results are doubtful; see the notes after them.", "electron_barrier_eV": 1.01, "hole_barrier_eV": 0.8, "hse06_band_gap_eV": 1.81, "interface_energy_J_per_m2": 0.05, "interface_energy_with_no_reservoir_J_per_m2": 0.8, "values_are": "means over the cells", "cells_without_a_result": 0, "barrier_standard_error_eV": 0.12, "barrier_standard_error_is": "from these cells' scatter", "chemical_potentials_against_the_elements_eV": {"Ga": -0.44, "As": -0.44, "P": -0.59, "La": -1.18, "Ir": -0.59}, "cells": [{"contact_face": "(110)", "contact_strains_percent": [2.1, 2.1], "area_angstrom2": 43.7, "formula": "As14Ga28Ir21La14P16", "electron_barrier_eV": 1.13, "hole_barrier_eV": 0.67, "interface_energy_J_per_m2": -0.13, "rough_electron_barriers_at_the_semiconductors_upper_and_lower_faces_from_the_field_in_its_middle_eV": [1.05, 1.22], "k_mesh": [6, 4, 1], "largest_force_eV_per_angstrom": 0.084, "relaxation_settled": true, "thickest_mixed_layer_angstrom": 3.0, "contact_atoms": 35, "contact_atoms_over_3.6_angstrom_from_the_semiconductors": 20, "structure_from_the_learned_potential": {"lattice_angstrom": [[0.0, 5.561, 0.0], [-7.861, 0.0, 0.0], [1.961, 2.341, 45.088]], "species": ["La", "La", "Ir", "Ir", "Ir", "Ir", "Ga", "La", "Ir", "La", "P", "Ga", "La", "As", "Ga", "As", "P", "Ga", "P", "Ga", "Ga", "Ga", "As", "As", "Ga", "P", "Ga", "P", "As", "Ga", "As", "Ga", "Ga", "P", "Ga", "P", "As", "Ga", "As", "Ga", "Ga", "P", "Ga", "P", "As", "Ga", "As", "Ga", "Ga", "P", "Ga", "P", "As", "As", "Ga", "Ga", "Ga", "P", "Ga", "P", "Ga", "As", "Ga", "As", "Ga", "La", "P", "P", "P", "La", "Ir", "Ir", "La", "Ir", "Ir", "La", "Ir", "Ir", "La", "Ir", "Ir", "Ir", "Ir", "La", "La", "Ir", "Ir", "Ir", "Ir", "La", "La", "Ir", "Ir"], "cartesian_positions_angstrom": [[-5.918, 1.459, -18.029], [-0.112, 4.118, -17.877], [-3.0, 5.532, -17.767], [-2.988, 2.784, -17.737], [-1.041, 1.329, -16.51], [-4.9, 4.218, -16.435], [-6.805, 5.661, -15.452], [-3.939, 1.533, -15.229], [-6.978, 2.696, -15.185], [-1.814, 4.498, -14.75], [-1.14, 1.764, -14.033], [-5.501, 4.173, -13.882], [-6.62, 1.46, -12.416], [-3.78, 4.614, -12.238], [-1.888, 2.924, -11.85], [-7.724, 4.289, -11.864], [-1.946, 1.428, -9.933], [-3.963, 5.655, -9.908], [-5.89, 1.416, -9.685], [-7.817, 5.561, -9.759], [-1.971, 2.711, -7.894], [-5.874, 2.753, -7.782], [-3.902, 4.174, -7.94], [-0.018, 4.141, -7.819], [-3.92, 0.027, -5.926], [-5.886, 1.378, -5.862], [-0.007, 0.057, -5.886], [-1.973, 1.389, -5.91], [-3.93, 4.171, -3.931], [-5.896, 2.732, -3.931], [0.0, 4.171, -3.931], [-1.965, 2.732, -3.931], [-3.93, 0.049, -1.965], [-5.896, 1.39, -1.965], [0.0, 0.049, -1.965], [-1.965, 1.39, -1.965], [-3.93, 4.171, 0.0], [-5.896, 2.732, 0.0], [0.0, 4.171, 0.0], [-1.965, 2.732, 0.0], [-3.93, 0.049, 1.965], [-5.896, 1.39, 1.965], [0.0, 0.049, 1.965], [-1.965, 1.39, 1.965], [-3.93, 4.171, 3.931], [-5.896, 2.732, 3.931], [0.0, 4.171, 3.931], [-1.965, 2.732, 3.931], [-3.945, 0.033, 5.903], [-5.899, 1.391, 5.907], [0.005, 0.05, 5.901], [-1.971, 1.378, 5.877], [-3.956, 4.144, 7.865], [-7.848, 4.177, 7.881], [-1.953, 2.756, 7.802], [-5.92, 2.699, 7.898], [-3.926, 5.64, 9.776], [-1.958, 1.378, 9.717], [-0.025, 5.521, 9.917], [-5.912, 1.4, 9.919], [-2.144, 2.637, 11.694], [-3.846, 4.364, 11.829], [-5.834, 2.932, 11.815], [-0.118, 4.091, 12.001], [-3.324, 0.839, 13.24], [-0.21, 1.086, 13.709], [-5.287, 1.85, 13.877], [-7.241, 3.787, 15.609], [-2.554, 0.828, 15.593], [-3.804, 3.617, 16.138], [-0.966, 2.309, 16.417], [-0.988, 5.079, 16.551], [-5.969, 0.891, 16.655], [-3.154, 0.93, 17.838], [-6.751, 3.66, 17.878], [-2.049, 3.689, 19.174], [-4.917, 5.041, 19.198], [-4.928, 2.331, 19.216], [-0.102, 0.904, 19.282], [-6.956, 3.694, 20.556], [-2.971, 0.91, 20.545], [-1.028, 2.311, 21.872], [-1.032, 5.083, 21.878], [-5.918, 0.921, 21.915], [-4.005, 3.698, 21.891], [-2.99, 0.91, 23.248], [-6.923, 3.702, 23.247], [-4.971, 5.105, 24.549], [-4.976, 2.302, 24.573], [-1.951, 3.698, 24.514], [-0.102, 0.918, 24.565], [-6.942, 3.676, 25.933], [-2.976, 0.953, 25.936]]}, "structure_relaxed_in_r2scan": {"lattice_angstrom": [[0.0, 5.561, 0.0], [-7.861, 0.0, 0.0], [1.923, 2.351, 45.109]], "species": ["La", "La", "Ir", "Ir", "Ir", "Ir", "Ga", "La", "Ir", "La", "P", "Ga", "La", "As", "Ga", "As", "P", "Ga", "P", "Ga", "Ga", "Ga", "As", "As", "Ga", "P", "Ga", "P", "As", "Ga", "As", "Ga", "Ga", "P", "Ga", "P", "As", "Ga", "As", "Ga", "Ga", "P", "Ga", "P", "As", "Ga", "As", "Ga", "Ga", "P", "Ga", "P", "As", "As", "Ga", "Ga", "Ga", "P", "Ga", "P", "Ga", "As", "Ga", "As", "Ga", "La", "P", "P", "P", "La", "Ir", "Ir", "La", "Ir", "Ir", "La", "Ir", "Ir", "La", "Ir", "Ir", "Ir", "Ir", "La", "La", "Ir", "Ir", "Ir", "Ir", "La", "La", "Ir", "Ir"], "cartesian_positions_angstrom": [[-5.86, 1.45, -18.035], [-0.066, 4.152, -17.9], [-2.967, 5.54, -17.903], [-2.891, 2.765, -17.734], [-0.99, 1.35, -16.526], [-4.801, 4.136, -16.481], [-6.772, 5.625, -15.441], [-3.923, 1.484, -15.236], [-6.943, 2.711, -15.222], [-1.804, 4.461, -14.734], [-1.217, 1.72, -13.998], [-5.434, 4.191, -13.946], [-6.632, 1.516, -12.44], [-3.77, 4.611, -12.236], [-1.908, 2.904, -11.821], [-7.793, 4.313, -11.846], [-1.99, 1.428, -9.906], [-3.994, 5.654, -9.901], [-5.923, 1.416, -9.695], [-7.868, 5.57, -9.758], [-1.995, 2.716, -7.887], [-5.891, 2.75, -7.798], [-3.926, 4.183, -7.925], [-0.034, 4.144, -7.818], [-3.932, 0.039, -5.921], [-5.898, 1.384, -5.865], [-0.016, 0.058, -5.887], [-1.981, 1.391, -5.904], [-3.93, 4.171, -3.931], [-5.896, 2.732, -3.931], [0.0, 4.171, -3.931], [-1.965, 2.732, -3.931], [-3.93, 0.049, -1.965], [-5.896, 1.39, -1.965], [0.0, 0.049, -1.965], [-1.965, 1.39, -1.965], [-3.93, 4.171, 0.0], [-5.896, 2.732, 0.0], [0.0, 4.171, 0.0], [-1.965, 2.732, 0.0], [-3.93, 0.049, 1.965], [-5.896, 1.39, 1.965], [0.0, 0.049, 1.965], [-1.965, 1.39, 1.965], [-3.93, 4.171, 3.931], [-5.896, 2.732, 3.931], [0.0, 4.171, 3.931], [-1.965, 2.732, 3.931], [-3.948, 0.036, 5.903], [-5.903, 1.39, 5.907], [0.001, 0.05, 5.899], [-1.974, 1.379, 5.876], [-3.965, 4.142, 7.864], [-7.857, 4.18, 7.877], [-1.961, 2.75, 7.808], [-5.931, 2.697, 7.901], [-3.945, 5.631, 9.785], [-1.977, 1.37, 9.717], [-0.034, 5.532, 9.911], [-5.923, 1.409, 9.925], [-2.156, 2.63, 11.688], [-3.863, 4.354, 11.851], [-5.858, 2.929, 11.842], [-0.157, 4.087, 11.984], [-3.339, 0.854, 13.248], [-0.198, 1.009, 13.764], [-5.307, 1.839, 13.906], [-7.215, 3.81, 15.625], [-2.569, 0.837, 15.636], [-3.774, 3.617, 16.116], [-0.941, 2.308, 16.389], [-1.02, 5.042, 16.575], [-5.924, 0.873, 16.666], [-3.126, 0.986, 17.877], [-6.715, 3.637, 17.882], [-2.012, 3.707, 19.145], [-4.913, 5.062, 19.255], [-4.919, 2.341, 19.258], [-0.098, 0.921, 19.208], [-6.95, 3.745, 20.547], [-2.935, 0.894, 20.544], [-1.016, 2.326, 21.899], [-1.015, 5.094, 21.879], [-5.945, 0.931, 21.879], [-3.952, 3.703, 21.901], [-2.982, 0.945, 23.241], [-6.904, 3.67, 23.232], [-4.976, 5.123, 24.528], [-4.955, 2.297, 24.552], [-1.951, 3.73, 24.525], [-0.059, 0.91, 24.54], [-6.892, 3.681, 25.934], [-2.962, 0.975, 25.927]]}}, {"contact_face": "(100)", "contact_strains_percent": [2.1, -3.7], "area_angstrom2": 87.4, "formula": "As27Ga53Ir42La26P27", "electron_barrier_eV": 0.89, "hole_barrier_eV": 0.92, "interface_energy_J_per_m2": 0.24, "rough_electron_barriers_at_the_semiconductors_upper_and_lower_faces_from_the_field_in_its_middle_eV": [0.76, 1.02], "k_mesh": [4, 2, 1], "largest_force_eV_per_angstrom": 0.052, "relaxation_settled": true, "thickest_mixed_layer_angstrom": 2.4, "contact_atoms": 68, "contact_atoms_over_3.6_angstrom_from_the_semiconductors": 40, "structure_from_the_learned_potential": {"lattice_angstrom": [[-7.861, 0.0, 0.0], [-3.93, -11.122, 0.0], [0.776, 0.147, 41.605]], "species": ["Ir", "Ir", "Ir", "Ir", "Ir", "Ir", "La", "La", "La", "Ir", "Ir", "Ir", "Ir", "Ir", "Ir", "P", "La", "La", "P", "P", "Ga", "La", "Ga", "La", "Ga", "Ga", "As", "As", "As", "Ga", "Ga", "As", "P", "P", "P", "Ga", "Ga", "P", "Ga", "Ga", "Ga", "Ga", "Ga", "Ga", "As", "As", "As", "As", "Ga", "P", "Ga", "P", "Ga", "P", "Ga", "P", "As", "Ga", "As", "Ga", "As", "Ga", "As", "Ga", "Ga", "P", "Ga", "P", "Ga", "P", "Ga", "P", "As", "Ga", "As", "Ga", "As", "Ga", "As", "Ga", "Ga", "P", "Ga", "P", "Ga", "P", "Ga", "P", "As", "Ga", "As", "Ga", "As", "Ga", "As", "Ga", "Ga", "P", "Ga", "P", "Ga", "P", "Ga", "P", "As", "As", "As", "Ga", "Ga", "As", "Ga", "Ga", "Ga", "Ga", "P", "P", "Ga", "P", "Ga", "P", "La", "As", "Ga", "Ga", "Ga", "As", "As", "La", "La", "La", "Ir", "Ir", "Ir", "Ir", "Ir", "Ir", "La", "La", "La", "Ir", "Ir", "Ir", "Ir", "Ir", "Ir", "La", "La", "La", "Ir", "Ir", "Ir", "Ir", "Ir", "Ir", "La", "La", "La", "Ir", "Ir", "Ir", "Ir", "Ir", "Ir", "La", "La", "La", "Ir", "Ir", "Ir", "Ir", "Ir", "Ir", "La", "La", "La"], "cartesian_positions_angstrom": [[-9.981, -5.777, -17.891], [-4.176, -7.525, -17.87], [-5.958, -1.932, -17.849], [-8.029, -3.925, -17.791], [-6.103, -9.326, -17.757], [-4.013, -0.164, -17.698], [-10.914, -10.278, -17.008], [-2.861, -2.878, -16.819], [-7.224, -6.642, -16.752], [-7.918, -1.823, -16.01], [-4.11, -5.691, -15.996], [-10.102, -7.65, -15.966], [-5.963, -3.804, -15.931], [-2.019, -0.019, -15.842], [-8.04, -9.504, -15.614], [-8.147, -4.003, -15.374], [-4.952, -8.346, -14.805], [-5.205, -1.12, -14.608], [-4.161, -3.856, -14.454], [-9.853, -9.185, -14.213], [-0.426, -0.45, -14.013], [-2.132, -5.755, -13.772], [-6.803, -10.371, -13.527], [-6.232, -5.013, -13.003], [-1.721, -3.052, -12.034], [-9.935, -8.52, -11.852], [-3.46, -1.144, -11.874], [-4.135, -7.079, -11.862], [-7.716, -1.327, -11.819], [-6.08, -8.657, -11.741], [-5.529, -2.445, -11.725], [-7.97, -7.05, -11.78], [-5.863, -4.111, -9.926], [-1.984, -4.15, -9.851], [-9.818, -9.772, -9.848], [-3.929, -5.53, -9.88], [-7.913, -5.512, -9.844], [-5.887, -9.725, -9.681], [-7.866, 0.063, -9.803], [-3.878, 0.046, -9.785], [-9.799, -8.367, -7.896], [-1.987, -2.862, -7.855], [-5.907, -2.843, -7.858], [-5.865, -8.348, -7.783], [-3.907, -6.93, -7.883], [-7.876, -1.426, -7.879], [-7.829, -6.922, -7.862], [-3.946, -1.419, -7.858], [-7.864, -5.512, -5.883], [-9.825, -9.723, -5.927], [-3.918, -5.516, -5.894], [-5.892, -9.744, -5.879], [-7.868, -11.077, -5.894], [-5.894, -4.185, -5.904], [-3.923, -11.086, -5.904], [-1.964, -4.177, -5.885], [-7.861, -6.951, -3.931], [-9.826, -8.391, -3.931], [-3.93, -6.951, -3.931], [-5.896, -8.391, -3.931], [-3.93, -1.39, -3.931], [-5.896, -2.83, -3.931], [-7.861, -1.39, -3.931], [-1.965, -2.83, -3.931], [-7.861, -5.512, -1.965], [-9.826, -9.732, -1.965], [-3.93, -5.512, -1.965], [-5.896, -9.732, -1.965], [-7.861, -11.073, -1.965], [-5.896, -4.171, -1.965], [-3.93, -11.073, -1.965], [-1.965, -4.171, -1.965], [-7.861, -6.951, 0.0], [-9.826, -8.391, 0.0], [-3.93, -6.951, 0.0], [-5.896, -8.391, 0.0], [-3.93, -1.39, 0.0], [-5.896, -2.83, 0.0], [-7.861, -1.39, 0.0], [-1.965, -2.83, 0.0], [-7.861, -5.512, 1.965], [-9.826, -9.732, 1.965], [-3.93, -5.512, 1.965], [-5.896, -9.732, 1.965], [-7.861, -11.073, 1.965], [-5.896, -4.171, 1.965], [-3.93, -11.073, 1.965], [-1.965, -4.171, 1.965], [-7.861, -6.951, 3.931], [-9.826, -8.391, 3.931], [-3.93, -6.951, 3.931], [-5.896, -8.391, 3.931], [-3.93, -1.39, 3.931], [-5.896, -2.83, 3.931], [-7.861, -1.39, 3.931], [-1.965, -2.83, 3.931], [-7.857, -5.537, 5.898], [-9.839, -9.728, 5.904], [-3.929, -5.537, 5.923], [-5.904, -9.724, 5.879], [-7.862, -11.075, 5.886], [-5.898, -4.216, 5.833], [-3.952, -11.063, 5.897], [-1.957, -4.196, 5.923], [-3.95, -1.486, 7.79], [-7.865, -1.416, 7.854], [-7.848, -6.904, 7.909], [-5.952, -2.868, 7.734], [-9.78, -8.323, 7.816], [-3.944, -6.916, 8.008], [-5.928, -8.395, 7.832], [-1.957, -2.866, 7.894], [-3.925, -0.063, 9.712], [-7.718, 0.005, 9.803], [-9.704, -9.684, 9.752], [-5.894, -9.895, 9.698], [-4.117, -5.158, 9.896], [-6.091, -3.977, 9.739], [-7.72, -5.682, 10.037], [-1.948, -4.119, 9.986], [-4.14, -8.154, 11.049], [-4.243, -1.423, 11.743], [-2.088, -2.791, 11.978], [-7.19, -7.239, 12.058], [-9.204, -9.129, 12.132], [-7.372, -0.097, 12.312], [-5.0, -5.543, 12.338], [-6.614, -3.031, 12.548], [-9.836, -5.957, 12.739], [-6.294, -10.331, 12.881], [-5.218, -0.117, 13.635], [-5.231, -7.478, 13.847], [-11.136, -9.185, 13.84], [-7.18, -5.578, 14.083], [-3.291, -1.909, 14.077], [-9.136, -3.625, 14.125], [-8.237, -8.323, 14.943], [-4.247, -4.548, 15.07], [-8.192, -0.956, 15.074], [-3.245, -7.388, 15.791], [-5.27, -9.26, 15.81], [-3.309, 0.057, 15.846], [-5.277, -1.81, 15.883], [-9.156, -5.558, 15.922], [-7.166, -3.688, 15.968], [-10.16, -10.166, 16.828], [-6.198, -6.522, 16.879], [-2.308, -2.75, 17.051], [-1.334, 0.034, 17.86], [-9.209, -7.413, 17.853], [-5.241, -3.663, 17.912], [-7.185, -1.805, 17.905], [-7.228, -9.249, 17.837], [-3.29, -5.557, 17.881], [-4.262, -8.332, 18.829], [-8.172, -4.646, 18.877], [-4.287, -0.856, 18.864], [-7.206, 0.04, 19.823], [-7.219, -7.385, 19.805], [-3.277, -3.679, 19.875], [-1.304, -1.824, 19.84], [-9.196, -9.22, 19.837], [-5.246, -5.545, 19.829], [-6.246, -10.169, 20.802], [-10.192, -6.466, 20.837], [-6.209, -2.751, 20.823], [-5.242, 0.024, 21.794], [-5.302, -7.407, 21.809], [-9.15, -3.664, 21.797], [-3.245, -1.806, 21.843], [-11.185, -9.246, 21.785], [-7.206, -5.543, 21.816], [-8.164, -8.336, 22.733], [-4.294, -4.588, 22.804], [-8.199, -0.874, 22.716]]}, "structure_relaxed_in_r2scan": {"lattice_angstrom": [[-7.861, 0.0, 0.0], [-3.93, -11.122, 0.0], [0.727, 0.186, 41.57]], "species": ["Ir", "Ir", "Ir", "Ir", "Ir", "Ir", "La", "La", "La", "Ir", "Ir", "Ir", "Ir", "Ir", "Ir", "P", "La", "La", "P", "P", "Ga", "La", "Ga", "La", "Ga", "Ga", "As", "As", "As", "Ga", "Ga", "As", "P", "P", "P", "Ga", "Ga", "P", "Ga", "Ga", "Ga", "Ga", "Ga", "Ga", "As", "As", "As", "As", "Ga", "P", "Ga", "P", "Ga", "P", "Ga", "P", "As", "Ga", "As", "Ga", "As", "Ga", "As", "Ga", "Ga", "P", "Ga", "P", "Ga", "P", "Ga", "P", "As", "Ga", "As", "Ga", "As", "Ga", "As", "Ga", "Ga", "P", "Ga", "P", "Ga", "P", "Ga", "P", "As", "Ga", "As", "Ga", "As", "Ga", "As", "Ga", "Ga", "P", "Ga", "P", "Ga", "P", "Ga", "P", "As", "As", "As", "Ga", "Ga", "As", "Ga", "Ga", "Ga", "Ga", "P", "P", "Ga", "P", "Ga", "P", "La", "As", "Ga", "Ga", "Ga", "As", "As", "La", "La", "La", "Ir", "Ir", "Ir", "Ir", "Ir", "Ir", "La", "La", "La", "Ir", "Ir", "Ir", "Ir", "Ir", "Ir", "La", "La", "La", "Ir", "Ir", "Ir", "Ir", "Ir", "Ir", "La", "La", "La", "Ir", "Ir", "Ir", "Ir", "Ir", "Ir", "La", "La", "La", "Ir", "Ir", "Ir", "Ir", "Ir", "Ir", "La", "La", "La"], "cartesian_positions_angstrom": [[-9.97, -5.802, -17.932], [-4.123, -7.575, -17.907], [-5.94, -1.979, -17.836], [-8.015, -3.963, -17.802], [-6.094, -9.345, -17.75], [-4.005, -0.181, -17.707], [-10.895, -10.306, -16.968], [-2.848, -2.9, -16.79], [-7.216, -6.66, -16.814], [-7.886, -1.859, -15.985], [-4.013, -5.664, -16.061], [-10.097, -7.663, -16.0], [-5.953, -3.859, -15.914], [-2.046, -0.035, -15.818], [-8.016, -9.489, -15.623], [-8.158, -4.048, -15.407], [-4.954, -8.282, -14.86], [-5.191, -1.168, -14.636], [-4.124, -3.888, -14.421], [-9.861, -9.23, -14.22], [-0.364, -0.379, -14.05], [-2.118, -5.791, -13.771], [-6.781, -10.364, -13.521], [-6.237, -4.991, -13.044], [-1.737, -3.028, -12.101], [-9.946, -8.534, -11.858], [-3.506, -1.138, -11.877], [-4.158, -7.09, -11.867], [-7.75, -1.275, -11.841], [-6.12, -8.644, -11.723], [-5.579, -2.458, -11.759], [-7.995, -7.036, -11.75], [-5.879, -4.094, -9.905], [-1.995, -4.135, -9.875], [-9.825, -9.765, -9.835], [-3.95, -5.516, -9.887], [-7.918, -5.489, -9.831], [-5.905, -9.72, -9.662], [-7.884, 0.08, -9.819], [-3.888, 0.046, -9.791], [-9.807, -8.362, -7.896], [-1.993, -2.865, -7.875], [-5.911, -2.839, -7.858], [-5.877, -8.334, -7.784], [-3.913, -6.919, -7.88], [-7.885, -1.419, -7.889], [-7.843, -6.91, -7.85], [-3.948, -1.414, -7.854], [-7.868, -5.498, -5.881], [-9.828, -9.72, -5.919], [-3.919, -5.504, -5.897], [-5.892, -9.737, -5.875], [-7.868, -11.072, -5.903], [-5.895, -4.177, -5.891], [-3.926, -11.087, -5.918], [-1.966, -4.162, -5.88], [-7.861, -6.951, -3.931], [-9.826, -8.391, -3.931], [-3.93, -6.951, -3.931], [-5.896, -8.391, -3.931], [-3.93, -1.39, -3.931], [-5.896, -2.83, -3.931], [-7.861, -1.39, -3.931], [-1.965, -2.83, -3.931], [-7.861, -5.512, -1.965], [-9.826, -9.732, -1.965], [-3.93, -5.512, -1.965], [-5.896, -9.732, -1.965], [-7.861, -11.073, -1.965], [-5.896, -4.171, -1.965], [-3.93, -11.073, -1.965], [-1.965, -4.171, -1.965], [-7.861, -6.951, 0.0], [-9.826, -8.391, 0.0], [-3.93, -6.951, 0.0], [-5.896, -8.391, 0.0], [-3.93, -1.39, 0.0], [-5.896, -2.83, 0.0], [-7.861, -1.39, 0.0], [-1.965, -2.83, 0.0], [-7.861, -5.512, 1.965], [-9.826, -9.732, 1.965], [-3.93, -5.512, 1.965], [-5.896, -9.732, 1.965], [-7.861, -11.073, 1.965], [-5.896, -4.171, 1.965], [-3.93, -11.073, 1.965], [-1.965, -4.171, 1.965], [-7.861, -6.951, 3.931], [-9.826, -8.391, 3.931], [-3.93, -6.951, 3.931], [-5.896, -8.391, 3.931], [-3.93, -1.39, 3.931], [-5.896, -2.83, 3.931], [-7.861, -1.39, 3.931], [-1.965, -2.83, 3.931], [-7.845, -5.525, 5.896], [-9.826, -9.726, 5.9], [-3.918, -5.522, 5.923], [-5.892, -9.718, 5.882], [-7.848, -11.075, 5.898], [-5.887, -4.201, 5.84], [-3.941, -11.055, 5.897], [-1.945, -4.186, 5.924], [-3.928, -1.483, 7.799], [-7.856, -1.4, 7.846], [-7.835, -6.906, 7.889], [-5.942, -2.852, 7.749], [-9.777, -8.321, 7.82], [-3.934, -6.899, 8.003], [-5.91, -8.398, 7.849], [-1.935, -2.875, 7.918], [-3.916, -0.045, 9.723], [-7.686, 0.009, 9.811], [-9.687, -9.683, 9.74], [-5.873, -9.883, 9.721], [-4.064, -5.135, 9.897], [-6.056, -3.977, 9.749], [-7.689, -5.694, 10.027], [-1.887, -4.11, 10.014], [-4.1, -8.145, 11.036], [-4.196, -1.41, 11.742], [-1.987, -2.626, 12.009], [-7.139, -7.213, 12.078], [-9.203, -9.125, 12.167], [-7.373, -0.136, 12.319], [-4.992, -5.547, 12.325], [-6.546, -3.043, 12.569], [-9.838, -5.884, 12.704], [-6.288, -10.321, 12.877], [-5.173, -0.104, 13.683], [-5.176, -7.488, 13.834], [-11.143, -9.233, 13.91], [-7.25, -5.613, 14.135], [-3.335, -1.988, 14.132], [-9.113, -3.629, 14.152], [-8.261, -8.316, 14.941], [-4.282, -4.59, 15.071], [-8.186, -0.965, 15.059], [-3.286, -7.389, 15.829], [-5.291, -9.277, 15.819], [-3.35, 0.058, 15.83], [-5.313, -1.81, 15.918], [-9.198, -5.558, 15.962], [-7.204, -3.708, 16.017], [-10.193, -10.167, 16.832], [-6.208, -6.523, 16.896], [-2.33, -2.762, 17.021], [-1.381, 0.012, 17.841], [-9.225, -7.402, 17.861], [-5.258, -3.66, 17.912], [-7.208, -1.799, 17.912], [-7.259, -9.258, 17.824], [-3.326, -5.562, 17.891], [-4.292, -8.356, 18.81], [-8.19, -4.627, 18.87], [-4.307, -0.855, 18.848], [-7.236, 0.022, 19.832], [-7.226, -7.418, 19.794], [-3.33, -3.659, 19.866], [-1.342, -1.814, 19.84], [-9.226, -9.22, 19.824], [-5.276, -5.547, 19.828], [-6.257, -10.193, 20.8], [-10.208, -6.448, 20.794], [-6.223, -2.731, 20.81], [-5.279, 0.018, 21.782], [-5.338, -7.43, 21.77], [-9.171, -3.646, 21.771], [-3.285, -1.807, 21.832], [-11.198, -9.222, 21.752], [-7.209, -5.517, 21.755], [-8.204, -8.35, 22.688], [-4.326, -4.594, 22.773], [-8.204, -0.88, 22.754]]}}], "notes_on_the_results": {"notes": ["in cell 1 the two interfaces together are rich in the semiconductor's anions, as the search could choose among a face's endings and add atoms; a real contact with fewer to draw on could have another barrier", "in all of its cells the two crystals have mixed, so the interface isn't abrupt: the barrier there is that of the mixed layer found, and not of the contact's own crystal and face, and the interface energy includes the heat of that reaction, as far as this thin cell and short search let it go", "the search could add or remove atoms at the chemical potentials given, as if from a reservoir, and the interface energy includes what that gained; had the two crystals been their only source, with pure elements left over or the alloy's proportions shifted, the same cells would give 0.80 J/m², or less if those elements reacted in turn"]}, "run_times": ["structure search with the learned potential PET-MAD, 3 runs (93 to 175 atoms): 318 to 991 s each on 16 vCPUs (AMD EPYC, Intel Xeon).", "r²SCAN relaxation in our DFT code, 2 runs (93 to 175 atoms): 143 to 526 s each on 16 vCPUs (AMD EPYC).", "r²SCAN single point in our DFT code (93 atoms): 485 s on 16 vCPUs (AMD EPYC).", "r²SCAN single point in our DFT code (175 atoms): 137 s on 60 vCPUs (Intel Xeon)."]}